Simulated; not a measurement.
{"formula": "BaTi2O5", "space_group": "C2", "property": "surface energy and band edges", "of": {"face": "(1 0 0)", "terminations": ["O, with Ba at 0.38 Å beneath it as cut", "O, with TiO at 0.35 Å beneath it as cut"]}, "method": {"name": "r²SCAN on a slab, with HSE06 for the band edges that are marked so", "program": "dft", "known_error": "In our tests on ten faces, ionisation energies were on average 0.4 eV off in HSE06 and 0.8 in r²SCAN, and up to 1.1 and 1.7 too low (MgO), and seven faces' affinities 0.3 and 0.4 eV off on average, and up to 0.9 and 1.2; the surface energy is untested."}, "notes": ["The band edges are the crystal's own, and leave out the face's states in the gap, which either side may hold.", "The cut breaks 24.2 Ba–O (2.86 to 3.29 Å) and 8.1 Ti–O (1.88 to 2.13 Å) bonds per nm², for the two new faces together.", "The slab's two sides differ, so its energy and stress are their means, and any pair of numbers is in the order of the terminations.", "The slab is bare and stoichiometric. A learned potential (PET-OMat) chose its cut and starting positions, from which r²SCAN relaxed it, with its middle held. A reconstruction may have been missed.", "The remaining notes are on the crystal's structure and ground state.", "The gap in r²SCAN is typically 20 to 30% too narrow, by our tests."], "caution": "Some of these results are doubtful; see the notes after them.", "structure": {"cell": {"a": 16.902, "b": 3.926, "c": 9.475, "beta": 102.98}, "sites": [["Ba", "2a", 0, 0, 0], ["Ba", "4c", 0.1317, 0.9979, 0.4836], ["Ti", "4c", 0.0387, 0.4714, 0.7095], ["Ti", "4c", 0.1665, 0.5054, 0.1955], ["Ti", "4c", 0.2064, 0.5098, 0.8729], ["O", "2b", 0, 0.51, 0.5], ["O", "4c", 0.035, 0.0162, 0.7093], ["O", "4c", 0.0577, 0.5111, 0.2111], ["O", "4c", 0.1084, 0.5051, 0.9263], ["O", "4c", 0.1525, 0.5059, 0.6858], ["O", "4c", 0.1753, 0.0065, 0.1627], ["O", "4c", 0.2109, 0.5032, 0.3776], ["O", "4c", 0.2352, 0.0073, 0.8991]], "relaxed_in": "r²SCAN", "starting_structure": "a measured one from the Crystallography Open Database", "slab": {"atoms": 72, "thickness_A": 24.7, "surface_cell": {"a": 3.93, "b": 9.47, "gamma": 90.0}}}, "values": {"mean_surface_energy_J_per_m2": 0.97, "ionisation_energy_eV": [6.21, 6.15], "electron_affinity_eV": [3.64, 3.58], "ionisation_energy_hse06_eV": [6.95, 6.84], "electron_affinity_hse06_eV": [3.27, 3.16], "filled_surface_states_above_valence_top_eV": 0.35, "mean_tensile_surface_stress_averaged_over_directions_N_per_m": 2.1, "outer_atoms_move_out_from_slab_middle_A": [{"O": -0.1}, {"O": -0.15}]}, "ground_state": {"method": "r²SCAN", "program": "dft", "energy_above_hull_meV_per_atom": 5, "magnetic_order": "none"}, "notes_on_the_results": {"notes": ["Relaxing forms new Ti–O bonds of 1.80 Å in place of severed ones.", "It moves O atoms by up to 1.8 Å, so the values are of a face that has rearranged, and may no longer end as it was cut."]}, "run_times": {"this_property": ["The learned potential PET-OMat, first guess at the structure, which DFT may not use (24 atoms): 13 s on 4 vCPUs (AMD EPYC).", "The learned potential PET-OMat, screening and relaxations of candidate slabs, 5 runs: from 9 s (at most 128 atoms) to 9.7 min (at most 128 atoms, 15 faces) on 16 vCPUs (AMD EPYC), summing to 15 min.", "r²SCAN single point, 15 runs: from 15 s (24 atoms, 78 k-points) to 36 min (216 atoms, 6 k-points, cell with vacuum) on 16 vCPUs, summing to 88 min.", "r²SCAN single point (216 atoms, 24 k-points, cell with vacuum): 2.6 h on 32 vCPUs (AMD EPYC).", "r²SCAN single point, 2 runs (24 atoms): 23 s (54 k-points) and 39 s (63 k-points) on 4 vCPUs (AMD EPYC).", "r²SCAN relaxation in a fixed cell, 4 runs (cell with vacuum): from 5.5 min (48 atoms, 10 k-points, 10 steps) to 47 min (144 atoms, 6 k-points, 9 steps) on 16 vCPUs, summing to 78 min.", "r²SCAN single point with band energies, 2 runs (cell with vacuum): 8.7 min (72 atoms, 18 k-points, bands at 26 k-points) and 20 min (144 atoms, 9 k-points, bands at 20 k-points) on 16 vCPUs.", "r²SCAN single point with band energies, 2 runs (24 atoms, 36 k-points, bands at 1 k-point): 14 to 15 s each on 4 vCPUs (AMD EPYC).", "HSE06 single point with band energies (24 atoms, 36 k-points, bands at 3 k-points): 5.5 min on 16 vCPUs (AMD EPYC).", "HSE06 single point (96 atoms, 4 k-points, cell with vacuum): 37 min on 32 vCPUs (AMD EPYC).", "HSE06 single point (48 atoms, 8 k-points, cell with vacuum): 15 min on 16 vCPUs (AMD EPYC).", "Together these used 163 vCPU-hours.", "These runs were for 4 cuts of its faces together."]}}